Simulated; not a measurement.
{"formula": "Cr3MnRh4", "space_group": "I4/mmm", "property": "plasma frequency and Fermi velocity", "method": {"name": "r²SCAN", "program": "The DFT code and BoltzTraP2 26.3.1", "known_error": "In our tests on 28 metals, its plasma frequencies missed the measured ones by 13% in the median and were mostly too high, most of all in the magnets Fe and FeSn, at 1.7 and 2.6 times the measured."}, "notes": ["BoltzTraP2 interpolated the bands from 4075 irreducible k-points. The sums over the Fermi surface are at 300 K, without spin–orbit coupling. The plasma frequency is Drude's, unscreened. All electrons are taken to have one mean free path λ, which isn't calculated. Correlations that make electrons heavier are left out.", "These are the figures of the magnetic order that is given, and can change much with that order.", "The remaining notes are on the crystal's structure and ground state.", "r²SCAN can give a metal moments that are too large, or that the real one lacks, and can choose the wrong order.", "r²SCAN's large moments on Cr made several metals' volumes over 5% too large in our tests."], "values": {"plasma_frequency_eV": 4.89, "rms_fermi_velocity_1e5_m_per_s": 3.51, "resistivity_times_mean_free_path_1e-16_ohm_m2": 8.06, "lowest_plasma_frequency_eV": 4.25, "highest_plasma_frequency_eV": 5.17, "resistivity_times_mean_free_path_along_best_axis_1e-16_ohm_m2": 7.25, "resistivity_times_mean_free_path_along_worst_axis_1e-16_ohm_m2": 10.4}, "structure": {"cell": {"a": 3.867, "c": 14.579}, "sites": [["Cr", "2a", 0, 0, 0], ["Cr", "4e", 0, 0, 0.252], ["Mn", "2b", 0, 0, 0.5], ["Rh", "8g", 0, 0.5, 0.1257]], "relaxed_in": "r²SCAN", "starting_structure": "a calculated one from the Alexandria database"}, "ground_state": {"method": "r²SCAN", "program": "dft", "energy_above_hull_meV_per_atom": 0, "magnetic_order": "antiferromagnetic"}, "notes_on_the_results": {"notes": ["The plasma frequency is 5.17 eV in the ab plane and 4.25 along c, with a root mean square of 4.89. On their own k-mesh, these sums have 1.01 states per eV and atom at the Fermi level.", "The resistivity times λ is 7.25 × 10⁻¹⁶ Ω m² in the ab plane and 10.4 along c, with a harmonic mean of 8.06."]}, "run_times": {"this_property": ["r²SCAN single point with band energies, 28 runs (16 atoms, 400 k-points, spin-polarised): from 20 s (bands at 45 k-points) to 82 s (bands at 314 k-points) on 16 vCPUs (AMD EPYC), summing to 28 min.", "BoltzTraP2, band interpolation and Boltzmann transport, 5 runs (16 atoms, 36 bands): from 5 s (45 irreducible k-points) to 30 s (1,530 irreducible k-points) on 4 vCPUs (AMD EPYC), summing to 66 s.", "BoltzTraP2, band interpolation and Boltzmann transport (16 atoms, 36 bands, 4,075 irreducible k-points): 3.0 min on 32 vCPUs (AMD EPYC).", "Together these used 9.2 vCPU-hours."]}}